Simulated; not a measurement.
{"formula": "BiMgO2F", "space_group": "P4mm", "property": "piezoelectric response", "method": {"name": "r²SCAN, from the Berry phases and stresses of strained cells, the Born charges and the vibrations at Γ, at 0 K", "program": "dft", "known_error": "In our tests of r²SCAN on three crystals like wurtzite, d₃₃ was 2 to 20% from the measured one, and a soft crystal's coefficients, or those whose electrons' and atoms' parts largely cancel, can be much further off."}, "notes": ["The coefficients are the independent ones of one domain, in Voigt's notation, with x along a and y in the plane of a and b. e is for a held strain, and d for a free crystal. Both change sign in the inverted crystal.", "The values leave out spin–orbit coupling.", "The remaining notes are on the crystal's structure and ground state.", "With spin–orbit coupling a gap in r²SCAN is usually too narrow, so it needn't be nearer the real one than the gap without."], "values": {"largest_longitudinal_e_C_per_m2": 1.19, "largest_longitudinal_d_pC_per_N": 26.8, "largest_shear_d_pC_per_N": 50.8, "size_of_hydrostatic_d_pC_per_N": 18.5, "largest_longitudinal_g_mV_m_per_N": 372, "largest_thickness_coupling_k2_percent": 31.5, "largest_shear_thickness_coupling_k2_percent": 18.7, "largest_clamped_film_e31f_C_per_m2": 0.76, "largest_harvesting_figure_GPa": 7.6, "e_C_per_m2": {"e15": 1.13, "e31": 0.09, "e33": 1.01}, "d_pC_per_N": {"d15": 50.8, "d31": -3.6, "d33": 25.6}, "elastic_constants_GPa": {"C11": 170, "C12": 88.2, "C13": 39.5, "C33": 50.3, "C44": 22.2, "C66": 97.7}}, "structure": {"cell": {"a": 3.836, "c": 4.833}, "sites": [["Bi", "1a", 0, 0, 0], ["Mg", "1b", 0.5, 0.5, 0.3704], ["O", "2c", 0.5, 0, 0.236], ["F", "1b", 0.5, 0.5, 0.7643]], "relaxed_in": "r²SCAN", "starting_structure": "a calculated one from the Open Quantum Materials Database"}, "ground_state": {"method": "r²SCAN", "program": "dft", "energy_above_hull_meV_per_atom": 2, "magnetic_order": "none"}, "notes_on_the_results": {"notes": ["The longitudinal e is largest in size along any direction 40° from c, at +1.19 C/m². Of that, −0.42 comes from the electrons with the atoms held, and +1.61 from the atoms' shifts, to which the vibration at 104 cm⁻¹ (73% F and 18% Bi, by kinetic energy) gives +0.85.", "A plate's most nearly longitudinal thickness vibration has a coupling k² of up to 31.5%, with the plate's normal along c. Along it, the static permittivity with the cell held is 4.9, and the stiffness against stretching is 50 GPa. A shear thickness vibration's k² is up to 18.7%, with the normal along any direction normal to c. Its motion is along (x, y, z) = (0.00, 0.00, 1.00) if the normal lies along x, with an e of 1.13 C/m² in size and a stiffness at zero field of 22.2 GPa. The static permittivity along that normal is 28.1.", "In a film that its substrate holds in the plane, the transverse coefficient e₃₁,f, which is the charge on its faces for a stretch in the plane, is up to 0.76 C/m² in size, with the film's normal along (x, y, z) = (0.45, 0.00, 0.89). With that normal, e₃₁,f is −0.76 C/m² for a stretch along (x, y, z) = (0.89, 0.00, −0.45), against −0.69 for one across that. Of the −0.76, +0.37 comes from the electrons with the atoms held, and −1.13 from the atoms' shifts, to which the vibration at 104 cm⁻¹ (73% F and 18% Bi, by kinetic energy) gives −1.00. The harvesting figure e₃₁,f²/ε is up to 7.6 GPa, with the normal along c, where e₃₁,f is 0.70 C/m² in size and the film's relative permittivity is 7.2.", "In size, the largest longitudinal d is 26.8 pC/N, along any direction 32° from c. The largest voltage coefficient g of a plate with electrodes on its faces, which is d over the free crystal's permittivity, both along its normal, is 372 mV m/N, along c. The largest shear coefficient of any cut is 50.8 pC/N in size, with the field along any direction normal to c, and the shear in a plane that contains the field. The hydrostatic coefficient, which is the polarisation that an equal pressure on all sides gives, is 18.5 pC/N in size. For a field along the polar axis, in whichever sense gives the larger result, the least of the three principal strain coefficients is −3.6 pC/N.", "The remaining notes are on the crystal's structure and ground state.", "Without spin–orbit coupling, a wide gap in r²SCAN of an oxide of Bi is typically within about 10% of the measured edge of absorption."]}, "run_times": {"this_property": ["r²SCAN DFPT Γ-point phonons, permittivity and Born charges with their ground state (5 atoms, 150 k-points, further k-points of its own for the field's response): 21 s on 4 vCPUs (Intel Xeon).", "r²SCAN single point with Berry-phase polarisation, 5 runs (5 atoms, 245 k-points): 5 to 7 s each on 4 vCPUs (Intel Xeon), summing to 31 s.", "Together these used 3.5 vCPU-minutes."]}}